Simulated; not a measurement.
{"what": "The least recoil energy that knocks F off a surface, as in sputtering and in the ion step of plasma atomic layer etching", "surface": "bare Si(100), with buckled dimers (p(2×2)), then modified (added HF: 8 in the cell, or 6.8 per nm²)", "kick": "It's given to the F atom, along the outward normal.", "series": "Other records change the material, its ending, the modifier, its coverage, the kicked atoms or the angle.", "method": "Born–Oppenheimer molecular dynamics in plane-wave PAW DFT, with r²SCAN in VASP, a cutoff of 400 eV and no dipole correction. It has a shifted 2×2 mesh, Gaussian smearing of 0.08 eV, whose free energy it follows, and the PAW files F, H and Si.", "search": "The kicked atoms are given one common velocity, and the rest start still, at 0 K. Velocity Verlet moves them on VASP's forces, with no thermostat and a time step that keeps each move under about 0.1 Å. As bonds stretch, the electrons are solved again from spin-polarised starts, and a lower state is taken. A trial near the threshold then goes back to about where that state became the lower. The energy that it still gains is added to the outward motion of the kicked atoms and their ligands. A trial ends once the leading atom has turned back, or has come clear, with whatever it carries, by 2.5 Å more than the covalent radii's sum and at least 4 Å, or by 0.8 Å less once it's over the whole slab and pulled by under 0.2 eV/Å. One that does neither in 1.6 ps or 700 steps, or that nears the slab's next image, counts as not leaving. One that is clear counts as leaving if it has energy to spare. That is its kinetic energy along the normal, less the binding that remains and the numerical drift of the total energy, of which a hot molecule, or one with atoms that weren't kicked, is charged only its rise's share. The binding comes from the slab and the fragment calculated apart, each neutral and as it stands. Kicks are tried until one that takes it off and one that doesn't lie within 6%. That assumes that a stronger kick never does less, which can fail where the atom runs into others or can take them with it. Where that seemed likely, a weaker kick was tried too.", "limits": "This is one site and one direction, and counts only the first flight. What leaves is taken to be neutral, and the electrons stay in their lowest state that was found. Their total spin is free to change, which a real flight may be too quick for, and would then cost more. There are no vibrations, which would spread the threshold, and no spin–orbit coupling, which would lower it for a heavy open-shell atom. It isn't the ion energy at which sputtering begins, since an ion passes on only part of its energy, and that has to be turned outwards.", "check_against_measurements": "Three thresholds in r²SCAN were checked against electron-beam damage. A threshold's largest part is the energy to free an atom, which was checked by 24 elements' cohesive energies, without zero-point or spin–orbit terms. In r²SCAN those are a mean of 0.36 eV (6%) off, and the differences between elements 0.51 eV (25%), of which 94% have the right sign. The three thresholds meet the marks that were set beforehand, but those differences miss theirs, of 20%, so a comparison between elemental solids is rough. Its bonds to other elements weren't checked.", "slab": "F₈H₂₄Si₅₆, over 118 Å². The slab was cut from the bulk crystal, with 7 atomic layers and an H-capped back. The lowest 2 layers and their H are held. Of the surface before its modification: The p(2×2) buckling stands in for the real face's closely related c(4×2). The modified layer is the lowest, in r²SCAN+rVV10 in our DFT code, of those that learned potentials proposed after 16,973 trial structures. A plasma leaves a layer that is less ordered, and often thicker. Its lattice is r²SCAN+rVV10's, from our DFT code. Its free atoms were relaxed in r²SCAN in VASP, to a largest force of 0.04 eV/Å.", "threshold_in_r²SCAN": {"eV": 7.09, "between_eV": [6.952, 7.334], "found": "where the spare energy vanishes, by interpolation", "the_F_leaves_just_above_it_as": "F₃Si"}, "the_kicked_atoms": {"about": "In r²SCAN, before the kick. Bonds are judged by distance, up to 1.25 times the covalent radii's sum, but none is counted between a compound's cations, and only one for an H on a non-metal. Bader's charges scatter by about 0.1 e between like atoms, and divide a bond between the host's own atoms unreliably.", "kicked_mass_Da": 19.0, "depth_of_the_F_under_the_highest_atom_Å": 0.0, "bonds_to_the_rest_Å": {"F–Si": [1.58]}, "Bader_charges_e": {"the_kicked_F": -0.83, "mean_of_the_atoms_that_hold_it": {"Si": 2.22}}, "the_slab's_gap_on_these_k_points_eV": 1.91}, "frozen_removal_energy": {"about": "The energy to take the kicked atoms far away with every atom frozen, theirs and the slab's, as single points on the r²SCAN structure. The slab and the free atoms are each neutral, and each the lowest that a few starting spins led to. The other methods start from r²SCAN's electronic states, and only rVV10 has long-range dispersion. Nothing relaxes, so it's more than a desorption energy.", "eV": {"r²SCAN": 6.73, "r²SCAN+rVV10": 6.76, "PBEsol": 7.03, "RPBE": 6.41, "HSE06": 6.59}, "the_methods": "agree that it costs energy", "spread_eV": 0.62, "spread_%_of_r²SCAN's": 9.2, "moments_in_r²SCAN_μB": {"free F": 1, "the slab that is left": 1.0}}, "trials_in_r²SCAN": [{"kick_eV": 5.909, "outcome": "the F turned back", "after_fs": 144, "steps_calculated": 101, "highest_rise_Å": 1.76, "gained_by_changes_of_spin_state_eV": 0.02, "drift_of_the_total_energy_%_of_the_kick": 3.5}, {"kick_eV": 6.952, "outcome": "F₃Si comes clear, but would fall back", "after_fs": 202, "steps_calculated": 147, "highest_rise_Å": 2.14, "kinetic_energy_along_the_normal_eV": 0.17, "binding_that_remains_eV": 0.27, "spare_eV": -0.13, "gained_by_changes_of_spin_state_eV": 0.01, "drift_of_the_total_energy_%_of_the_kick": 2.8}, {"kick_eV": 7.334, "outcome": "F₃Si leaves", "after_fs": 187, "steps_calculated": 137, "highest_rise_Å": 2.21, "kinetic_energy_along_the_normal_eV": 0.29, "binding_that_remains_eV": 0.02, "spare_eV": 0.23, "gained_by_changes_of_spin_state_eV": 0.03, "drift_of_the_total_energy_%_of_the_kick": 2.7}, {"kick_eV": 8.179, "after_fs": 130, "steps_calculated": 96, "highest_rise_Å": 3.27, "gained_by_changes_of_spin_state_eV": 0.04, "drift_of_the_total_energy_%_of_the_kick": 1.4}, {"kick_eV": 8.629, "outcome": "F leaves", "after_fs": 90, "steps_calculated": 68, "highest_rise_Å": 3.92, "kinetic_energy_along_the_normal_eV": 0.59, "binding_that_remains_eV": 0.44, "spare_eV": 0.11, "gained_by_changes_of_spin_state_eV": 0.03, "drift_of_the_total_energy_%_of_the_kick": 0.5}, {"kick_eV": 9.716, "outcome": "F leaves", "after_fs": 60, "steps_calculated": 45, "highest_rise_Å": 3.7, "kinetic_energy_along_the_normal_eV": 2.15, "binding_that_remains_eV": 0.44, "spare_eV": 1.66, "gained_by_changes_of_spin_state_eV": 0.09, "drift_of_the_total_energy_%_of_the_kick": 0.4}], "the_slowest_flight_that_left": {"about": "In r²SCAN, after the kick of 7.334 eV. The rise, the kinetic energy and the pull are along the normal, for the centre of mass of the kicked atoms with any ligands that hung on them, less any that have broken away. Their moment is that within the PAW spheres, which hold only part of it.", "columns": ["fs", "rise_Å", "kinetic_energy_eV", "the_cell's_potential_energy_eV", "pull_back_eV_per_Å", "moment_μB"], "rows": [[6.5, 0.53, 5.65, 1.62, 4.47, 0.0], [14.32, 1.06, 3.43, 3.4, 3.84, 0.0], [23.31, 1.52, 1.84, 4.55, 3.2, 0.0], [39.81, 2.03, 0.36, 5.63, 2.7, 0.0]], "hardest_pull_eV_per_Å": 4.47, "at_a_rise_of_Å": 0.53, "as_F₃Si_comes_clear": {"angle_from_the_normal_deg": 10, "kinetic_energy_of_its_sideways_motion_eV": 0.01, "kinetic_energy_of_its_rotation_and_vibration_eV": 2.91, "kinetic_energy_of_the_slab_eV": 0.18, "largest_move_of_an_atom_of_the_slab_Å": 0.14}}, "least_energy_of_a_particle_that_could_give_the_kick": {"about": "By the kinematics of one elastic head-on collision, from the r²SCAN threshold. They hold only for one direct hit from behind the atom, as by an electron that has crossed a thin foil, and aren't thresholds for a plasma's ions.", "an_ion_eV": {"He": 12.3, "Ne": 7.09, "Ar": 8.11, "Kr": 11.8, "Xe": 16.0}, "an_electron_keV": 58.1}, "tests_of_the_method": {"The frozen removal energy in r²SCAN on a Γ-centred 3×3 mesh": {"eV": 6.73, "difference_eV": 0.0, "difference_%": 0.0}, "The frozen removal energy in r²SCAN with harder or semicore PAW files at 600 eV": {"eV": 6.75, "difference_eV": 0.02, "difference_%": 0.3}}, "structure": {"about": "In Å, with atoms counted from 0.", "cell": [[10.872, 0.0, 0.0], [0.0, 10.872, 0.0], [0.0, 0.0, 26.2]], "symbols": ["Si", "Si", "Si", "Si", "Si", "Si", "Si", "Si", "Si", "Si", "Si", "Si", "Si", "Si", "Si", "Si", "H", "H", "H", "H", "H", "H", "H", "H", "H", "H", "H", "H", "H", "H", "H", "H", "Si", "Si", "Si", "Si", "Si", "Si", "Si", "Si", "Si", "Si", "Si", "Si", "Si", "Si", "Si", "Si", "Si", "Si", "Si", "Si", "H", "F", "Si", "Si", "Si", "Si", "Si", "Si", "Si", "Si", "Si", "Si", "Si", "Si", "Si", "Si", "Si", "Si", "Si", "Si", "Si", "Si", "H", "F", "H", "H", "H", "F", "F", "H", "F", "H", "H", "F", "F", "F"], "positions": [[5.436, 5.436, 2.928], [8.154, 8.154, 2.928], [5.436, 0.0, 2.928], [8.154, 2.718, 2.928], [0.0, 5.436, 2.928], [2.718, 8.154, 2.928], [0.0, 0.0, 2.928], [2.718, 2.718, 2.928], [9.513, 6.795, 4.287], [1.359, 9.513, 4.287], [9.513, 1.359, 4.287], [1.359, 4.077, 4.287], [4.077, 6.795, 4.287], [6.795, 9.513, 4.287], [4.077, 1.359, 4.287], [6.795, 4.077, 4.287], [4.622, 4.638, 2.007], [6.25, 6.233, 2.007], [7.356, 7.339, 2.007], [8.951, 8.968, 2.007], [4.644, 10.056, 2.0], [6.227, 0.815, 2.0], [7.338, 1.927, 2.0], [8.969, 3.509, 2.0], [0.791, 6.251, 2.0], [10.08, 4.62, 2.0], [3.533, 8.945, 2.0], [1.903, 7.362, 2.0], [0.814, 0.798, 2.007], [10.057, 10.074, 2.007], [1.92, 1.904, 2.007], [3.515, 3.532, 2.007], [8.15, 5.439, 5.641], [0.028, 8.123, 5.642], [8.133, 0.021, 5.641], [10.864, 2.726, 5.647], [1.357, 6.785, 7.087], [4.064, 9.517, 7.002], [1.353, 1.364, 6.996], [4.079, 4.071, 6.912], [-0.048, 5.41, 8.447], [2.738, 8.192, 8.425], [-0.034, -0.042, 8.286], [2.753, 2.753, 8.292], [4.166, 6.806, 9.69], [6.788, 9.423, 9.689], [4.011, 1.369, 9.714], [6.761, 4.159, 9.732], [-0.079, 2.698, 13.09], [5.939, 7.656, 10.931], [2.222, 0.47, 10.951], [5.387, 2.751, 11.006], [3.363, 6.022, 10.648], [-1.246, 3.777, 13.108], [13.583, 0.007, 5.641], [5.464, 2.689, 5.642], [13.567, -5.416, 5.643], [16.3, -2.712, 5.642], [6.802, 1.36, 7.084], [9.505, 4.086, 7.015], [6.792, -4.073, 6.988], [9.514, -1.365, 6.909], [5.401, -0.032, 8.415], [8.18, 2.761, 8.439], [5.401, -5.468, 8.28], [8.19, -2.688, 8.285], [9.605, 1.36, 9.702], [12.224, 3.985, 9.715], [9.45, -4.026, 9.743], [12.179, -1.319, 9.727], [5.156, -2.436, 12.977], [11.407, 2.175, 10.926], [7.642, -4.911, 10.978], [10.805, -2.656, 11.078], [12.994, 4.793, 10.682], [3.604, -2.748, 13.117], [7.98, -5.26, 12.379], [8.795, 0.587, 10.666], [9.941, -1.773, 11.907], [5.29, -0.857, 13.093], [6.323, 1.855, 11.951], [2.582, 0.12, 12.35], [5.866, -3.042, 14.256], [7.558, 10.233, 10.654], [11.639, -3.493, 11.979], [4.464, 3.624, 11.988], [-0.607, 1.43, 13.884], [1.11, 3.31, 13.939]], "held_atoms": [0, 1, 2, 3, 4, 5, 6, 7, 8, 9, 10, 11, 12, 13, 14, 15, 16, 17, 18, 19, 20, 21, 22, 23, 24, 25, 26, 27, 28, 29, 30, 31], "kicked_atoms": [82], "direction_of_the_kick": [0, 0, 1], "moves_of_over_0.2_Å_by_the_end_of_the_trial_at_7.334_eV": {"Si 70": [-0.31, 0.17, 2.94], "F 75": [0.87, -0.54, 1.71], "F 79": [0.67, -1.02, 1.81], "F 82": [-2.07, 1.82, 2.11]}}, "run_times": ["r²SCAN relaxation in VASP (88 atoms): 670 s on 32 vCPUs (AMD EPYC).", "single point in VASP (r²SCAN), 10 runs (84 to 88 atoms): 113 to 468 s each on 32 vCPUs (AMD EPYC, Intel Xeon).", "single points of a free atom or molecule in VASP, in several spin states (r²SCAN), 4 runs (1 to 4 atoms): 45 to 84 s each on 16 vCPUs (AMD EPYC, Intel Xeon).", "a leg of a r²SCAN trajectory in VASP, 18 runs (88 atoms): 650 to 5,300 s each on 32 vCPUs (AMD EPYC, Intel Xeon).", "single points in VASP (r²SCAN, r²SCAN+rVV10, PBEsol, RPBE), 2 runs (87 to 88 atoms): 151 to 215 s each on 32 vCPUs (Intel Xeon).", "single points of a free atom or molecule in VASP, in several spin states (r²SCAN, r²SCAN+rVV10, PBEsol, RPBE) (1 atoms): 59 s on 16 vCPUs (AMD EPYC).", "r²SCAN single point in VASP, with Bader's charges by critic2 (88 atoms): 179 s on 32 vCPUs (AMD EPYC).", "single points in VASP (r²SCAN, HSE06), 2 runs (87 to 88 atoms): 988 to 1,729 s each on 32 vCPUs (AMD EPYC, Intel Xeon).", "single points of a free atom or molecule in VASP, in several spin states (r²SCAN, HSE06) (1 atoms): 47 s on 16 vCPUs (AMD EPYC)."]}